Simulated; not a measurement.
{"material": "amorphous Nb₀.₆P₀.₄O₂.₅ on 4H-SiC", "family": "amorphous insulators on GaN and silicon carbide", "design": {"channel": "4H-SiC", "host": "Nb", "guest": "P", "share": 0.4, "nitrogen": 0}, "what": "one periodic stack of amorphous Nb₀.₆P₀.₄O₂.₅ and 4H-SiC(0001), with two interfaces", "formula": "Nb17C120H24O82P11Si120", "method": "Quenched from the melt with the learned potential PET-MAD, and partly relaxed in r²SCAN with the channel's inner planes held. The barriers use this stack's line-up, HSE06 edges for the channel, and dielectric-dependent PBE0 edges for the vibrating glass. The channel is two mirrored halves, whose backs are capped with hydrogen and face each other across a gap.", "check_against_measurements": {"summary": "Barriers for holes were compared with 18 photoemission values from three groups, mostly of simple oxides on GaN. A change of insulator within one group's values was 0.63 eV off, against 1.03 eV for predicting no change, but among the metal oxides alone it was hardly better than predicting no change. Barriers for electrons failed the same check (1.6 eV off, no better than no change), and oxynitrides, the interface's own dipole and the other properties are unchecked.", "properties": {"barrier for holes": {"bar": "missed, with an error in a change of 0.63 eV, where 0.5 was allowed and predicting no change gives 1.03", "least_change_taken_as_resolved": "0.65 eV"}}, "failed": {"barrier for electrons": "an error in a change of 1.63 eV, against a bar of 0.50 and 1.60 for predicting no change"}}, "known_limit": "Against 12 measured cases on GaN and SiC, ten of this method's conduction edges were within about 0.8 eV, as often high as low. MgO's was about 3 eV too low, and that of an oxide of Al and Ti 1.5 eV too high. So a change in the barrier for electrons between insulators was no better than predicting none.", "caveats": ["By our own rule, a cell is partly crystallised if its cations' strongest Bragg peak is over half a perfect crystal's. Glassy ones have 0.15 to 0.4 of it, and some lie between.", "The hybrid's gaps of these glasses can miss those of real films by about 2 eV either way. Silica's is 9.9 eV against a measured 8.9 (Afanas'ev and Stesmans, 2000), and MgO's barriers on GaN are 2.3 eV for holes and 0.1 for electrons, against a measured 1.2 and 2.8 (Supardan and colleagues, 2019)."], "quench_ps": 13.8, "partly_crystallised": false, "strongest_bragg_peak_of_the_cations": 0.304, "barriers_ev": {"electrons": 0.363, "holes": 2.268}, "r2scan_gap_at_one_k_point_ev": 0.863, "largest_force_left_ev_angstrom": 0.546, "structure_from_learned_potential": {"lattice_angstrom": [[9.228, 5.328, 0.0], [-9.228, 5.328, 0.0], [0.0, 0.0, 51.527]], "sites_fractional": [["Si", 0.0048, 0.5033, 0.5316], ["Si", 0.1756, 0.8389, 0.5304], ["Si", 0.0029, 0.0036, 0.5327], ["Si", 0.1703, 0.3365, 0.5315], ["Si", 0.3311, 0.6679, 0.5283], ["Si", 0.3368, 0.1675, 0.5332], ["Si", 0.5028, 0.5026, 0.5311], ["Si", 0.6567, 0.8279, 0.5318], ["Si", 0.5043, 0.0062, 0.5319], ["Si", 0.6673, 0.3348, 0.5331], ["Si", 0.8392, 0.6758, 0.5327], ["Si", 0.8392, 0.1701, 0.533], ["C", 0.1653, 0.6688, 0.518], ["C", 0.3381, 0.004, 0.5188], ["C", 0.1684, 0.1687, 0.5203], ["C", 0.3361, 0.5012, 0.5188], ["C", 0.499, 0.8365, 0.5189], ["C", 0.5021, 0.3363, 0.52], ["C", 0.6696, 0.6692, 0.5197], ["C", 0.8303, 0.9973, 0.5213], ["C", 0.6733, 0.1715, 0.5201], ["C", 0.8359, 0.5047, 0.5216], ["C", 0.0057, 0.8388, 0.5202], ["C", 0.0027, 0.3356, 0.5195], ["Si", 0.1659, 0.6669, 0.4821], ["Si", 0.3343, 0.001, 0.4828], ["Si", 0.167, 0.1668, 0.4834], ["Si", 0.3336, 0.4993, 0.4825], ["Si", 0.5003, 0.8346, 0.4826], ["Si", 0.5001, 0.3335, 0.4834], ["Si", 0.6674, 0.667, 0.483], ["Si", 0.8324, 0.9994, 0.4836], ["Si", 0.6681, 0.1678, 0.4834], ["Si", 0.8334, 0.5007, 0.4838], ["Si", 0.0011, 0.8346, 0.4832], ["Si", 1.0, 0.3334, 0.483], ["C", 0.1667, 0.5, 0.4709], ["C", 0.3333, 0.8333, 0.4709], ["C", 0.1667, 1.0, 0.4709], ["C", 0.3333, 0.3333, 0.4709], ["C", 0.5, 0.6667, 0.4709], ["C", 0.5, 0.1667, 0.4709], ["C", 0.6667, 0.5, 0.4709], ["C", 0.8333, 0.8333, 0.4709], ["C", 0.6667, 1.0, 0.4709], ["C", 0.8333, 0.3333, 0.4709], ["C", 0.0, 0.6667, 0.4709], ["C", 0.0, 0.1667, 0.4709], ["Si", 0.1667, 0.5, 0.4341], ["Si", 0.3333, 0.8333, 0.4341], ["Si", 0.1667, 1.0, 0.4341], ["Si", 0.3333, 0.3333, 0.4341], ["Si", 0.5, 0.6667, 0.4341], ["Si", 0.5, 0.1667, 0.4341], ["Si", 0.6667, 0.5, 0.4341], ["Si", 0.8333, 0.8333, 0.4341], ["Si", 0.6667, 1.0, 0.4341], ["Si", 0.8333, 0.3333, 0.4341], ["Si", 0.0, 0.6667, 0.4341], ["Si", 0.0, 0.1667, 0.4341], ["C", 0.1667, 0.6667, 0.4219], ["C", 0.3333, 0.0, 0.4219], ["C", 0.1667, 0.1667, 0.4219], ["C", 0.3333, 0.5, 0.4219], ["C", 0.5, 0.8333, 0.4219], ["C", 0.5, 0.3333, 0.4219], ["C", 0.6667, 0.6667, 0.4219], ["C", 0.8333, 0.0, 0.4219], ["C", 0.6667, 0.1667, 0.4219], ["C", 0.8333, 0.5, 0.4219], ["C", 0.0, 0.8333, 0.4219], ["C", 0.0, 0.3333, 0.4219], ["Si", 0.1667, 0.6667, 0.3852], ["Si", 0.3333, 0.0, 0.3852], ["Si", 0.1667, 0.1667, 0.3852], ["Si", 0.3333, 0.5, 0.3852], ["Si", 0.5, 0.8333, 0.3852], ["Si", 0.5, 0.3333, 0.3852], ["Si", 0.6667, 0.6667, 0.3852], ["Si", 0.8333, 0.0, 0.3852], ["Si", 0.6667, 0.1667, 0.3852], ["Si", 0.8333, 0.5, 0.3852], ["Si", 0.0, 0.8333, 0.3852], ["Si", 0.0, 0.3333, 0.3852], ["C", 1.0, 0.5, 0.3731], ["C", 0.1667, 0.8333, 0.3731], ["C", 0.0, 0.0, 0.3731], ["C", 0.1667, 0.3333, 0.3731], ["C", 0.3333, 0.6667, 0.3731], ["C", 0.3333, 0.1667, 0.3731], ["C", 0.5, 0.5, 0.3731], ["C", 0.6667, 0.8333, 0.3731], ["C", 0.5, 1.0, 0.3731], ["C", 0.6667, 0.3333, 0.3731], ["C", 0.8333, 0.6667, 0.3731], ["C", 0.8333, 0.1667, 0.3731], ["Si", 1.0, 0.5, 0.3364], ["Si", 0.1667, 0.8333, 0.3364], ["Si", 0.0, 0.0, 0.3364], ["Si", 0.1667, 0.3333, 0.3364], ["Si", 0.3333, 0.6667, 0.3364], ["Si", 0.3333, 0.1667, 0.3364], ["Si", 0.5, 0.5, 0.3364], ["Si", 0.6667, 0.8333, 0.3364], ["Si", 0.5, 1.0, 0.3364], ["Si", 0.6667, 0.3333, 0.3364], ["Si", 0.8333, 0.6667, 0.3364], ["Si", 0.8333, 0.1667, 0.3364], ["C", 0.1667, 0.6667, 0.3241], ["C", 0.3333, 0.0, 0.3241], ["C", 0.1667, 0.1667, 0.3241], ["C", 0.3333, 0.5, 0.3241], ["C", 0.5, 0.8333, 0.3241], ["C", 0.5, 0.3333, 0.3241], ["C", 0.6667, 0.6667, 0.3241], ["C", 0.8333, 0.0, 0.3241], ["C", 0.6667, 0.1667, 0.3241], ["C", 0.8333, 0.5, 0.3241], ["C", 0.0, 0.8333, 0.3241], ["C", 0.0, 0.3333, 0.3241], ["H", 0.1667, 0.6667, 0.3034], ["H", 0.3333, 0.0, 0.3034], ["H", 0.1667, 0.1667, 0.3034], ["H", 0.3333, 0.5, 0.3034], ["H", 0.5, 0.8333, 0.3034], ["H", 0.5, 0.3333, 0.3034], ["H", 0.6667, 0.6667, 0.3034], ["H", 0.8333, 0.0, 0.3034], ["H", 0.6667, 0.1667, 0.3034], ["H", 0.8333, 0.5, 0.3034], ["H", 0.0, 0.8333, 0.3034], ["H", 0.0, 0.3333, 0.3034], ["Si", 0.9986, 0.5034, 0.0027], ["Si", 0.1649, 0.8337, 0.0016], ["Si", 0.9943, 0.9984, 0.9989], ["Si", 0.161, 0.3384, 0.9989], ["Si", 0.3347, 0.6648, 0.9991], ["Si", 0.333, 0.172, 0.0], ["Si", 0.4989, 0.5061, 0.0019], ["Si", 0.6683, 0.8349, 0.9997], ["Si", 0.4959, 0.9959, 0.9991], ["Si", 0.6568, 0.3329, 0.999], ["Si", 0.8363, 0.6694, 0.9987], ["Si", 0.8349, 0.173, 0.0013], ["C", 0.1692, 0.6686, 0.0127], ["C", 0.3331, 0.0033, 0.0116], ["C", 0.1627, 0.1684, 0.01], ["C", 0.329, 0.4988, 0.0127], ["C", 0.4999, 0.8328, 0.0116], ["C", 0.4971, 0.3363, 0.0128], ["C", 0.6704, 0.6701, 0.0123], ["C", 0.8321, 0.003, 0.012], ["C", 0.6619, 0.1671, 0.0109], ["C", 0.8272, 0.4989, 0.0115], ["C", 0.9985, 0.8353, 0.0124], ["C", 0.9996, 0.3373, 0.0138], ["Si", 0.1678, 0.667, 0.0491], ["Si", 0.3336, 0.0008, 0.0487], ["Si", 0.1658, 0.167, 0.0481], ["Si", 0.3319, 0.4996, 0.049], ["Si", 0.5, 0.8331, 0.0485], ["Si", 0.4997, 0.3338, 0.0491], ["Si", 0.668, 0.6676, 0.0488], ["Si", 0.8331, 0.0002, 0.0487], ["Si", 0.6655, 0.1667, 0.0484], ["Si", 0.8313, 0.4996, 0.0487], ["Si", 0.9992, 0.8337, 0.0488], ["Si", 0.0006, 0.3341, 0.0496], ["C", 0.1667, 0.5, 0.061], ["C", 0.3333, 0.8333, 0.061], ["C", 0.1667, 1.0, 0.061], ["C", 0.3333, 0.3333, 0.061], ["C", 0.5, 0.6667, 0.061], ["C", 0.5, 0.1667, 0.061], ["C", 0.6667, 0.5, 0.061], ["C", 0.8333, 0.8333, 0.061], ["C", 0.6667, 1.0, 0.061], ["C", 0.8333, 0.3333, 0.061], ["C", 0.0, 0.6667, 0.061], ["C", 0.0, 0.1667, 0.061], ["Si", 0.1667, 0.5, 0.0977], ["Si", 0.3333, 0.8333, 0.0977], ["Si", 0.1667, 1.0, 0.0977], ["Si", 0.3333, 0.3333, 0.0977], ["Si", 0.5, 0.6667, 0.0977], ["Si", 0.5, 0.1667, 0.0977], ["Si", 0.6667, 0.5, 0.0977], ["Si", 0.8333, 0.8333, 0.0977], ["Si", 0.6667, 1.0, 0.0977], ["Si", 0.8333, 0.3333, 0.0977], ["Si", 0.0, 0.6667, 0.0977], ["Si", 0.0, 0.1667, 0.0977], ["C", 0.1667, 0.6667, 0.11], ["C", 0.3333, 0.0, 0.11], ["C", 0.1667, 0.1667, 0.11], ["C", 0.3333, 0.5, 0.11], ["C", 0.5, 0.8333, 0.11], ["C", 0.5, 0.3333, 0.11], ["C", 0.6667, 0.6667, 0.11], ["C", 0.8333, 0.0, 0.11], ["C", 0.6667, 0.1667, 0.11], ["C", 0.8333, 0.5, 0.11], ["C", 0.0, 0.8333, 0.11], ["C", 0.0, 0.3333, 0.11], ["Si", 0.1667, 0.6667, 0.1466], ["Si", 0.3333, 0.0, 0.1466], ["Si", 0.1667, 0.1667, 0.1466], ["Si", 0.3333, 0.5, 0.1466], ["Si", 0.5, 0.8333, 0.1466], ["Si", 0.5, 0.3333, 0.1466], ["Si", 0.6667, 0.6667, 0.1466], ["Si", 0.8333, 0.0, 0.1466], ["Si", 0.6667, 0.1667, 0.1466], ["Si", 0.8333, 0.5, 0.1466], ["Si", 0.0, 0.8333, 0.1466], ["Si", 0.0, 0.3333, 0.1466], ["C", 1.0, 0.5, 0.1587], ["C", 0.1667, 0.8333, 0.1587], ["C", 0.0, 0.0, 0.1587], ["C", 0.1667, 0.3333, 0.1587], ["C", 0.3333, 0.6667, 0.1587], ["C", 0.3333, 0.1667, 0.1587], ["C", 0.5, 0.5, 0.1587], ["C", 0.6667, 0.8333, 0.1587], ["C", 0.5, 1.0, 0.1587], ["C", 0.6667, 0.3333, 0.1587], ["C", 0.8333, 0.6667, 0.1587], ["C", 0.8333, 0.1667, 0.1587], ["Si", 1.0, 0.5, 0.1955], ["Si", 0.1667, 0.8333, 0.1955], ["Si", 0.0, 0.0, 0.1955], ["Si", 0.1667, 0.3333, 0.1955], ["Si", 0.3333, 0.6667, 0.1955], ["Si", 0.3333, 0.1667, 0.1955], ["Si", 0.5, 0.5, 0.1955], ["Si", 0.6667, 0.8333, 0.1955], ["Si", 0.5, 1.0, 0.1955], ["Si", 0.6667, 0.3333, 0.1955], ["Si", 0.8333, 0.6667, 0.1955], ["Si", 0.8333, 0.1667, 0.1955], ["C", 0.1667, 0.6667, 0.2077], ["C", 0.3333, 0.0, 0.2077], ["C", 0.1667, 0.1667, 0.2077], ["C", 0.3333, 0.5, 0.2077], ["C", 0.5, 0.8333, 0.2077], ["C", 0.5, 0.3333, 0.2077], ["C", 0.6667, 0.6667, 0.2077], ["C", 0.8333, 0.0, 0.2077], ["C", 0.6667, 0.1667, 0.2077], ["C", 0.8333, 0.5, 0.2077], ["C", 0.0, 0.8333, 0.2077], ["C", 0.0, 0.3333, 0.2077], ["H", 0.1667, 0.6667, 0.2285], ["H", 0.3333, 0.0, 0.2285], ["H", 0.1667, 0.1667, 0.2285], ["H", 0.3333, 0.5, 0.2285], ["H", 0.5, 0.8333, 0.2285], ["H", 0.5, 0.3333, 0.2285], ["H", 0.6667, 0.6667, 0.2285], ["H", 0.8333, 0.0, 0.2285], ["H", 0.6667, 0.1667, 0.2285], ["H", 0.8333, 0.5, 0.2285], ["H", 0.0, 0.8333, 0.2285], ["H", 0.0, 0.3333, 0.2285], ["O", 0.6224, 0.3262, 0.9667], ["O", 0.4739, 0.3799, 0.9317], ["O", 0.8668, 0.1636, 0.8647], ["Nb", 0.4578, 0.5625, 0.6701], ["O", 0.579, 0.0538, 0.7101], ["P", 0.2083, 0.8542, 0.592], ["O", 0.6265, 0.7164, 0.6543], ["O", 0.3699, 0.4029, 0.6423], ["Nb", 0.0387, 0.7048, 0.9422], ["Nb", 0.1949, 0.3756, 0.8907], ["O", 0.1898, 0.2162, 0.61], ["O", 0.6978, 0.9998, 0.6714], ["O", 0.957, 0.8004, 0.924], ["O", 0.321, 0.5118, 0.9138], ["O", 0.452, 0.2772, 0.6113], ["O", 0.721, 0.7532, 0.7469], ["O", 0.6558, 0.6891, 0.9275], ["O", 0.3121, 0.6539, 0.5592], ["O", 0.2897, 0.1967, 0.8428], ["P", 0.8625, 0.8628, 0.7317], ["P", 0.9363, 0.7412, 0.6536], ["O", 0.0014, 0.9262, 0.7448], ["O", 0.6115, 0.792, 0.5638], ["Nb", 0.2766, 0.9814, 0.6649], ["Nb", 0.6731, 0.3175, 0.8174], ["Nb", 0.0153, 0.185, 0.5892], ["O", 0.7928, 0.2474, 0.9296], ["O", 0.3471, 0.6539, 0.9677], ["O", 0.3472, 0.9688, 0.6037], ["O", 0.869, 0.3732, 0.8362], ["O", 0.8946, 0.0029, 0.607], ["O", 0.5732, 0.4738, 0.7571], ["P", 0.2377, 0.1065, 0.8706], ["P", 0.6126, 0.0733, 0.6809], ["Nb", 0.1844, 0.5408, 0.5863], ["O", 0.8737, 0.1766, 0.5647], ["O", 0.4709, 0.0055, 0.6643], ["O", 0.3479, 0.1603, 0.5637], ["P", 0.3263, 0.2646, 0.6269], ["Nb", 0.7737, 0.1342, 0.9016], ["O", 0.4816, 0.9777, 0.9673], ["O", 0.9688, 0.9806, 0.9672], ["O", 0.5844, 0.7164, 0.7012], ["O", 0.4037, 0.6066, 0.598], ["O", 0.7006, 0.2394, 0.6788], ["O", 0.4061, 0.2114, 0.8804], ["O", 0.5777, 0.0271, 0.9006], ["O", 0.0891, 0.8867, 0.5988], ["O", 0.5006, 0.2961, 0.7947], ["P", 0.5923, 0.3546, 0.7698], ["O", 0.0448, 0.2976, 0.9146], ["O", 0.3261, 0.6083, 0.672], ["O", 0.666, 0.6897, 0.6005], ["O", 0.8812, 0.7242, 0.6247], ["O", 0.7273, 0.4677, 0.7166], ["O", 0.8216, 0.996, 0.9179], ["Nb", 0.7043, 0.2758, 0.7187], ["O", 0.517, 0.0193, 0.5629], ["O", 0.8618, 0.3012, 0.7308], ["O", 0.8594, 0.6805, 0.9668], ["O", 0.4713, 0.1458, 0.9315], ["O", 0.0574, 0.3654, 0.6048], ["O", 0.1696, 0.3444, 0.5636], ["O", 0.8314, 0.967, 0.7143], ["Nb", 0.8831, 0.8278, 0.5947], ["O", 0.3501, 0.1925, 0.968], ["O", 0.001, 0.011, 0.5647], ["O", 0.2453, 0.0022, 0.696], ["P", 0.5413, 0.6517, 0.5822], ["O", 0.0151, 0.5371, 0.9259], ["O", 0.1567, 0.8208, 0.9703], ["O", 0.676, 0.8273, 0.9679], ["O", 0.1782, 0.7029, 0.6024], ["O", 0.3873, 0.4332, 0.867], ["Nb", 0.9824, 0.3587, 0.947], ["O", 0.1982, 0.8361, 0.5621], ["O", 0.831, 0.746, 0.7079], ["O", 0.4979, 0.5231, 0.9708], ["O", 0.7466, 0.4099, 0.7833], ["O", 0.1385, 0.354, 0.9672], ["O", 0.8518, 0.7094, 0.5642], ["O", 0.2811, 0.1423, 0.6476], ["O", 0.8583, 0.2032, 0.9704], ["Nb", 0.4325, 0.9385, 0.9313], ["O", 0.9174, 0.8718, 0.6634], ["O", 0.1069, 0.8126, 0.6515], ["O", 0.5091, 0.5224, 0.5636], ["O", 0.0311, 0.5093, 0.5632], ["Nb", 0.7472, 0.853, 0.6818], ["O", 0.4769, 0.4596, 0.7006], ["O", 0.1742, 0.9513, 0.8707], ["Nb", 0.5244, 0.1662, 0.5882], ["Nb", 0.8284, 0.8571, 0.9407], ["O", 0.9969, 0.5129, 0.9707], ["O", 0.6109, 0.1386, 0.818], ["Nb", 0.6394, 0.5789, 0.7225], ["O", 0.4798, 0.7943, 0.9281], ["O", 0.2372, 0.8315, 0.9248], ["O", 0.8266, 0.3396, 0.8844], ["O", 0.08, 0.4169, 0.8657], ["O", 0.1583, 0.176, 0.8849], ["O", 0.574, 0.382, 0.8447], ["O", 0.5716, 0.2401, 0.7498], ["Nb", 0.4688, 0.616, 0.9417], ["P", 0.4821, 0.2694, 0.9481], ["O", 0.8618, 0.6035, 0.6673], ["P", 0.909, 0.326, 0.8614], ["P", 0.4293, 0.3251, 0.8576], ["O", 0.646, 0.1709, 0.6103], ["O", 0.6585, 0.3232, 0.5644]]}, "structure_after_r2scan": {"lattice_angstrom": [[9.228, 5.328, 0.0], [-9.228, 5.328, 0.0], [0.0, 0.0, 51.527]], "sites_fractional": [["Si", 0.0028, 0.4995, 0.5314], ["Si", 0.1728, 0.8345, 0.5304], ["Si", 0.0015, 0.9999, 0.5327], ["Si", 0.1687, 0.3331, 0.5314], ["Si", 0.3295, 0.665, 0.5285], ["Si", 0.3351, 0.164, 0.5333], ["Si", 0.5016, 0.4993, 0.5311], ["Si", 0.6546, 0.8241, 0.532], ["Si", 0.5022, 0.0016, 0.5315], ["Si", 0.665, 0.3306, 0.5333], ["Si", 0.837, 0.6723, 0.5326], ["Si", 0.8369, 0.1662, 0.5328], ["C", 0.1638, 0.6657, 0.518], ["C", 0.3358, 0.0002, 0.5189], ["C", 0.1671, 0.1658, 0.5203], ["C", 0.3351, 0.4986, 0.519], ["C", 0.4977, 0.8329, 0.5189], ["C", 0.5006, 0.3333, 0.5201], ["C", 0.6681, 0.6663, 0.5197], ["C", 0.8287, 0.9939, 0.5214], ["C", 0.6715, 0.1683, 0.52], ["C", 0.8339, 0.5014, 0.5217], ["C", 0.0039, 0.8353, 0.5202], ["C", 0.0011, 0.3323, 0.5195], ["Si", 0.1657, 0.6665, 0.4822], ["Si", 0.3338, 0.0002, 0.4829], ["Si", 0.1668, 0.1663, 0.4835], ["Si", 0.3334, 0.4988, 0.4826], ["Si", 0.4999, 0.8339, 0.4826], ["Si", 0.4998, 0.333, 0.4835], ["Si", 0.6671, 0.6666, 0.483], ["Si", 0.8319, 0.9986, 0.4837], ["Si", 0.6679, 0.1672, 0.4834], ["Si", 0.833, 0.5001, 0.4838], ["Si", 0.0008, 0.834, 0.4832], ["Si", 0.9997, 0.3328, 0.483], ["C", 0.1667, 0.5, 0.4709], ["C", 0.3333, 0.8333, 0.4709], ["C", 0.1667, 1.0, 0.4709], ["C", 0.3333, 0.3333, 0.4709], ["C", 0.5, 0.6667, 0.4709], ["C", 0.5, 0.1667, 0.4709], ["C", 0.6667, 0.5, 0.4709], ["C", 0.8333, 0.8333, 0.4709], ["C", 0.6667, 1.0, 0.4709], ["C", 0.8333, 0.3333, 0.4709], ["C", 0.0, 0.6667, 0.4709], ["C", 0.0, 0.1667, 0.4709], ["Si", 0.1667, 0.5, 0.4341], ["Si", 0.3333, 0.8333, 0.4341], ["Si", 0.1667, 1.0, 0.4341], ["Si", 0.3333, 0.3333, 0.4341], ["Si", 0.5, 0.6667, 0.4341], ["Si", 0.5, 0.1667, 0.4341], ["Si", 0.6667, 0.5, 0.4341], ["Si", 0.8333, 0.8333, 0.4341], ["Si", 0.6667, 1.0, 0.4341], ["Si", 0.8333, 0.3333, 0.4341], ["Si", 0.0, 0.6667, 0.4341], ["Si", 0.0, 0.1667, 0.4341], ["C", 0.1667, 0.6667, 0.4219], ["C", 0.3333, 0.0, 0.4219], ["C", 0.1667, 0.1667, 0.4219], ["C", 0.3333, 0.5, 0.4219], ["C", 0.5, 0.8333, 0.4219], ["C", 0.5, 0.3333, 0.4219], ["C", 0.6667, 0.6667, 0.4219], ["C", 0.8333, 0.0, 0.4219], ["C", 0.6667, 0.1667, 0.4219], ["C", 0.8333, 0.5, 0.4219], ["C", 0.0, 0.8333, 0.4219], ["C", 0.0, 0.3333, 0.4219], ["Si", 0.1667, 0.6667, 0.3852], ["Si", 0.3333, 0.0, 0.3852], ["Si", 0.1667, 0.1667, 0.3852], ["Si", 0.3333, 0.5, 0.3852], ["Si", 0.5, 0.8333, 0.3852], ["Si", 0.5, 0.3333, 0.3852], ["Si", 0.6667, 0.6667, 0.3852], ["Si", 0.8333, 0.0, 0.3852], ["Si", 0.6667, 0.1667, 0.3852], ["Si", 0.8333, 0.5, 0.3852], ["Si", 0.0, 0.8333, 0.3852], ["Si", 0.0, 0.3333, 0.3852], ["C", 1.0, 0.5, 0.3731], ["C", 0.1667, 0.8333, 0.3731], ["C", 0.0, 0.0, 0.3731], ["C", 0.1667, 0.3333, 0.3731], ["C", 0.3333, 0.6667, 0.3731], ["C", 0.3333, 0.1667, 0.3731], ["C", 0.5, 0.5, 0.3731], ["C", 0.6667, 0.8333, 0.3731], ["C", 0.5, 1.0, 0.3731], ["C", 0.6667, 0.3333, 0.3731], ["C", 0.8333, 0.6667, 0.3731], ["C", 0.8333, 0.1667, 0.3731], ["Si", 1.0, 0.5, 0.3364], ["Si", 0.1667, 0.8333, 0.3364], ["Si", 0.0, 0.0, 0.3364], ["Si", 0.1667, 0.3333, 0.3364], ["Si", 0.3333, 0.6667, 0.3364], ["Si", 0.3333, 0.1667, 0.3364], ["Si", 0.5, 0.5, 0.3364], ["Si", 0.6667, 0.8333, 0.3364], ["Si", 0.5, 1.0, 0.3364], ["Si", 0.6667, 0.3333, 0.3364], ["Si", 0.8333, 0.6667, 0.3364], ["Si", 0.8333, 0.1667, 0.3364], ["C", 0.1667, 0.6667, 0.3241], ["C", 0.3333, 0.0, 0.3241], ["C", 0.1667, 0.1667, 0.3241], ["C", 0.3333, 0.5, 0.3241], ["C", 0.5, 0.8333, 0.3241], ["C", 0.5, 0.3333, 0.3241], ["C", 0.6667, 0.6667, 0.3241], ["C", 0.8333, 0.0, 0.3241], ["C", 0.6667, 0.1667, 0.3241], ["C", 0.8333, 0.5, 0.3241], ["C", 0.0, 0.8333, 0.3241], ["C", 0.0, 0.3333, 0.3241], ["H", 0.1667, 0.6667, 0.3034], ["H", 0.3333, 0.0, 0.3034], ["H", 0.1667, 0.1667, 0.3034], ["H", 0.3333, 0.5, 0.3034], ["H", 0.5, 0.8333, 0.3034], ["H", 0.5, 0.3333, 0.3034], ["H", 0.6667, 0.6667, 0.3034], ["H", 0.8333, 0.0, 0.3034], ["H", 0.6667, 0.1667, 0.3034], ["H", 0.8333, 0.5, 0.3034], ["H", 0.0, 0.8333, 0.3034], ["H", 0.0, 0.3333, 0.3034], ["Si", 0.9988, 0.5013, 0.0022], ["Si", 0.1643, 0.8318, 0.0016], ["Si", 0.9952, 0.9968, 0.9993], ["Si", 0.1635, 0.337, 0.9997], ["Si", 0.3352, 0.6638, 0.9994], ["Si", 0.3334, 0.1699, 0.0003], ["Si", 0.4996, 0.504, 0.0023], ["Si", 0.6682, 0.8322, 0.9996], ["Si", 0.495, 0.9934, 0.9979], ["Si", 0.6578, 0.3316, 0.9991], ["Si", 0.8359, 0.6674, 0.999], ["Si", 0.8358, 0.172, 0.0009], ["C", 0.1689, 0.6668, 0.0126], ["C", 0.3332, 0.0013, 0.0114], ["C", 0.1637, 0.1667, 0.0104], ["C", 0.3304, 0.4984, 0.013], ["C", 0.5005, 0.8325, 0.0114], ["C", 0.4978, 0.3347, 0.0128], ["C", 0.6703, 0.6683, 0.0125], ["C", 0.8321, 0.0016, 0.0118], ["C", 0.6621, 0.165, 0.0103], ["C", 0.8281, 0.4973, 0.0115], ["C", 0.9988, 0.8338, 0.0127], ["C", 0.0, 0.3361, 0.0137], ["Si", 0.1678, 0.6664, 0.0491], ["Si", 0.3338, 0.0002, 0.0486], ["Si", 0.1659, 0.1665, 0.0483], ["Si", 0.3321, 0.4995, 0.0492], ["Si", 0.5003, 0.8333, 0.0484], ["Si", 0.4998, 0.3335, 0.0492], ["Si", 0.6681, 0.6673, 0.0489], ["Si", 0.8329, 0.9999, 0.0486], ["Si", 0.6653, 0.166, 0.0482], ["Si", 0.8315, 0.4992, 0.0487], ["Si", 0.9992, 0.8334, 0.0489], ["Si", 0.0005, 0.334, 0.0495], ["C", 0.1667, 0.5, 0.061], ["C", 0.3333, 0.8333, 0.061], ["C", 0.1667, 1.0, 0.061], ["C", 0.3333, 0.3333, 0.061], ["C", 0.5, 0.6667, 0.061], ["C", 0.5, 0.1667, 0.061], ["C", 0.6667, 0.5, 0.061], ["C", 0.8333, 0.8333, 0.061], ["C", 0.6667, 1.0, 0.061], ["C", 0.8333, 0.3333, 0.061], ["C", 0.0, 0.6667, 0.061], ["C", 0.0, 0.1667, 0.061], ["Si", 0.1667, 0.5, 0.0977], ["Si", 0.3333, 0.8333, 0.0977], ["Si", 0.1667, 1.0, 0.0977], ["Si", 0.3333, 0.3333, 0.0977], ["Si", 0.5, 0.6667, 0.0977], ["Si", 0.5, 0.1667, 0.0977], ["Si", 0.6667, 0.5, 0.0977], ["Si", 0.8333, 0.8333, 0.0977], ["Si", 0.6667, 1.0, 0.0977], ["Si", 0.8333, 0.3333, 0.0977], ["Si", 0.0, 0.6667, 0.0977], ["Si", 0.0, 0.1667, 0.0977], ["C", 0.1667, 0.6667, 0.11], ["C", 0.3333, 0.0, 0.11], ["C", 0.1667, 0.1667, 0.11], ["C", 0.3333, 0.5, 0.11], ["C", 0.5, 0.8333, 0.11], ["C", 0.5, 0.3333, 0.11], ["C", 0.6667, 0.6667, 0.11], ["C", 0.8333, 0.0, 0.11], ["C", 0.6667, 0.1667, 0.11], ["C", 0.8333, 0.5, 0.11], ["C", 0.0, 0.8333, 0.11], ["C", 0.0, 0.3333, 0.11], ["Si", 0.1667, 0.6667, 0.1466], ["Si", 0.3333, 0.0, 0.1466], ["Si", 0.1667, 0.1667, 0.1466], ["Si", 0.3333, 0.5, 0.1466], ["Si", 0.5, 0.8333, 0.1466], ["Si", 0.5, 0.3333, 0.1466], ["Si", 0.6667, 0.6667, 0.1466], ["Si", 0.8333, 0.0, 0.1466], ["Si", 0.6667, 0.1667, 0.1466], ["Si", 0.8333, 0.5, 0.1466], ["Si", 0.0, 0.8333, 0.1466], ["Si", 0.0, 0.3333, 0.1466], ["C", 1.0, 0.5, 0.1587], ["C", 0.1667, 0.8333, 0.1587], ["C", 0.0, 0.0, 0.1587], ["C", 0.1667, 0.3333, 0.1587], ["C", 0.3333, 0.6667, 0.1587], ["C", 0.3333, 0.1667, 0.1587], ["C", 0.5, 0.5, 0.1587], ["C", 0.6667, 0.8333, 0.1587], ["C", 0.5, 1.0, 0.1587], ["C", 0.6667, 0.3333, 0.1587], ["C", 0.8333, 0.6667, 0.1587], ["C", 0.8333, 0.1667, 0.1587], ["Si", 1.0, 0.5, 0.1955], ["Si", 0.1667, 0.8333, 0.1955], ["Si", 0.0, 0.0, 0.1955], ["Si", 0.1667, 0.3333, 0.1955], ["Si", 0.3333, 0.6667, 0.1955], ["Si", 0.3333, 0.1667, 0.1955], ["Si", 0.5, 0.5, 0.1955], ["Si", 0.6667, 0.8333, 0.1955], ["Si", 0.5, 1.0, 0.1955], ["Si", 0.6667, 0.3333, 0.1955], ["Si", 0.8333, 0.6667, 0.1955], ["Si", 0.8333, 0.1667, 0.1955], ["C", 0.1667, 0.6667, 0.2077], ["C", 0.3333, 0.0, 0.2077], ["C", 0.1667, 0.1667, 0.2077], ["C", 0.3333, 0.5, 0.2077], ["C", 0.5, 0.8333, 0.2077], ["C", 0.5, 0.3333, 0.2077], ["C", 0.6667, 0.6667, 0.2077], ["C", 0.8333, 0.0, 0.2077], ["C", 0.6667, 0.1667, 0.2077], ["C", 0.8333, 0.5, 0.2077], ["C", 0.0, 0.8333, 0.2077], ["C", 0.0, 0.3333, 0.2077], ["H", 0.1667, 0.6667, 0.2285], ["H", 0.3333, 0.0, 0.2285], ["H", 0.1667, 0.1667, 0.2285], ["H", 0.3333, 0.5, 0.2285], ["H", 0.5, 0.8333, 0.2285], ["H", 0.5, 0.3333, 0.2285], ["H", 0.6667, 0.6667, 0.2285], ["H", 0.8333, 0.0, 0.2285], ["H", 0.6667, 0.1667, 0.2285], ["H", 0.8333, 0.5, 0.2285], ["H", 0.0, 0.8333, 0.2285], ["H", 0.0, 0.3333, 0.2285], ["O", 0.6242, 0.3245, 0.9667], ["O", 0.4716, 0.3742, 0.9323], ["O", 0.9013, 0.1298, 0.8664], ["Nb", 0.4105, 0.4456, 0.6821], ["O", 0.5408, 0.0022, 0.7153], ["P", 0.2021, 0.8399, 0.592], ["O", 0.531, 0.6308, 0.6639], ["O", 0.3389, 0.3291, 0.6489], ["Nb", 0.0463, 0.6916, 0.9427], ["Nb", 0.2351, 0.3594, 0.8948], ["O", 0.1769, 0.192, 0.6105], ["O", 0.6179, 0.9033, 0.6773], ["O", 0.965, 0.7871, 0.9243], ["O", 0.3448, 0.5218, 0.9141], ["O", 0.4365, 0.2453, 0.613], ["O", 0.6886, 0.6633, 0.7535], ["O", 0.6637, 0.6811, 0.9281], ["O", 0.3083, 0.6496, 0.5594], ["O", 0.3532, 0.178, 0.8511], ["P", 0.8047, 0.7981, 0.7377], ["P", 0.8731, 0.7059, 0.6566], ["O", 0.9404, 0.8949, 0.7507], ["O", 0.6062, 0.7837, 0.5638], ["Nb", 0.2204, 0.9343, 0.6697], ["Nb", 0.7123, 0.292, 0.8253], ["Nb", 0.0084, 0.1734, 0.5887], ["O", 0.8145, 0.2376, 0.9273], ["O", 0.3498, 0.6535, 0.9679], ["O", 0.3428, 0.9536, 0.6028], ["O", 0.9255, 0.3364, 0.8341], ["O", 0.885, 0.9901, 0.6065], ["O", 0.6021, 0.392, 0.7623], ["P", 0.3436, 0.1269, 0.8817], ["P", 0.5496, 0.9943, 0.6859], ["Nb", 0.1793, 0.5269, 0.5856], ["O", 0.8695, 0.1697, 0.5646], ["O", 0.3996, 0.9262, 0.6723], ["O", 0.3449, 0.1549, 0.5637], ["P", 0.303, 0.2149, 0.6278], ["Nb", 0.7886, 0.1152, 0.9003], ["O", 0.4766, 0.973, 0.9659], ["O", 0.9719, 0.9761, 0.9676], ["O", 0.5427, 0.6011, 0.7098], ["O", 0.3977, 0.5937, 0.5976], ["O", 0.6487, 0.1555, 0.6788], ["O", 0.5078, 0.2646, 0.8847], ["O", 0.5938, 0.0267, 0.8999], ["O", 0.0806, 0.8673, 0.6006], ["O", 0.5553, 0.2142, 0.7988], ["P", 0.6514, 0.2925, 0.7743], ["O", 0.0777, 0.2865, 0.9166], ["O", 0.2556, 0.4363, 0.6924], ["O", 0.6606, 0.6847, 0.6012], ["O", 0.8666, 0.7097, 0.6265], ["O", 0.7584, 0.4198, 0.7195], ["O", 0.835, 0.9815, 0.9186], ["Nb", 0.7157, 0.2208, 0.7167], ["O", 0.5139, 0.0092, 0.5625], ["O", 0.876, 0.2264, 0.7182], ["O", 0.8563, 0.6761, 0.9671], ["O", 0.4736, 0.1439, 0.9319], ["O", 0.0545, 0.3522, 0.6051], ["O", 0.167, 0.3385, 0.5637], ["O", 0.7315, 0.8703, 0.7217], ["Nb", 0.8786, 0.8169, 0.5954], ["O", 0.3506, 0.1885, 0.9683], ["O", 0.001, 0.0045, 0.5648], ["O", 0.2056, 0.0079, 0.6976], ["P", 0.5375, 0.6441, 0.5822], ["O", 0.028, 0.5244, 0.9254], ["O", 0.1525, 0.8173, 0.9704], ["O", 0.6752, 0.8187, 0.9678], ["O", 0.1721, 0.6883, 0.6021], ["O", 0.4212, 0.4317, 0.8668], ["Nb", 0.9957, 0.3528, 0.9463], ["O", 0.1865, 0.8266, 0.5622], ["O", 0.8082, 0.6984, 0.7134], ["O", 0.4993, 0.5205, 0.9711], ["O", 0.7991, 0.3711, 0.7893], ["O", 0.1466, 0.3527, 0.9679], ["O", 0.847, 0.7034, 0.5645], ["O", 0.2462, 0.07, 0.6437], ["O", 0.8637, 0.2026, 0.9699], ["Nb", 0.4351, 0.9388, 0.929], ["O", 0.8477, 0.8319, 0.6659], ["O", 0.0372, 0.7594, 0.6627], ["O", 0.5103, 0.5163, 0.5637], ["O", 0.0263, 0.4999, 0.5631], ["Nb", 0.6744, 0.7606, 0.6874], ["O", 0.4831, 0.3542, 0.708], ["O", 0.3171, 0.9824, 0.8884], ["Nb", 0.5206, 0.154, 0.5876], ["Nb", 0.8381, 0.8439, 0.9417], ["O", 0.9985, 0.5074, 0.9702], ["O", 0.6395, 0.1297, 0.8406], ["Nb", 0.641, 0.4996, 0.7278], ["O", 0.4969, 0.8051, 0.9289], ["O", 0.239, 0.8052, 0.9267], ["O", 0.8714, 0.3219, 0.8817], ["O", 0.1247, 0.3775, 0.8661], ["O", 0.2425, 0.1769, 0.8941], ["O", 0.6166, 0.3995, 0.8422], ["O", 0.6483, 0.1865, 0.7545], ["Nb", 0.4822, 0.6271, 0.9432], ["P", 0.483, 0.2664, 0.9488], ["O", 0.7658, 0.5657, 0.6679], ["P", 0.9552, 0.2933, 0.8606], ["P", 0.4842, 0.3388, 0.8593], ["O", 0.6449, 0.1585, 0.6091], ["O", 0.6537, 0.3149, 0.5645]]}, "definitions": "The barrier for holes is the channel's valence edge less the insulator's, and that for electrons is the insulator's conduction edge less the channel's. By our own rule, the glass's valence edge passes over one filled level for every 20 anions, which in oxides usually puts it 0.2 to 0.7 eV under the highest, and with nitrogen can put it further. Its conduction edge passes over up to as many empty levels that are spread over fewer than ten atoms.", "run_times": ["r²SCAN and HSE06 on the channel's crystal (8 atoms): 8 s on 16 vCPUs (Intel Xeon).", "melt, quench and vibrations of the glass with PET-MAD, 6 runs (105 atoms): 1,366 to 2,475 s each on 4 vCPUs (AMD EPYC).", "r²SCAN relaxation of the glass in the DFT code, 6 runs (105 atoms): 176 to 1,262 s each on 16 vCPUs (AMD EPYC, Intel Xeon).", "levels of the glass in the DFT code, once with HSE06 and twice with dielectric-dependent PBE0, 6 runs (105 atoms): 277 to 709 s each on 16 vCPUs (AMD EPYC, Intel Xeon).", "melt and quench of the insulator on the channel with PET-MAD, 10 runs (278 atoms): 861 to 1,736 s each on 16 vCPUs (AMD EPYC, Intel Xeon).", "r²SCAN relaxation of the stack in the DFT code, 10 runs (374 atoms): 336 to 1,596 s each on 16 vCPUs (AMD EPYC, Intel Xeon)."]}